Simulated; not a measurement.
{"formula": "Sc3PdPtIn3", "space_group": "P-6", "property": "orbital make-up of the electronic states", "method": {"name": "r²SCAN, with Löwdin's projections of the states", "program": "our DFT code", "known_error": "In our tests on 61 crystals, our DFT code and VASP agreed within 0.05 eV on a centre and 1 point on a share nine times in ten, but another choice of orbitals often changes a share by 10 to 60% of itself, and typically moves a centre by 0.1 eV, or by 0.3 for an early metal's d and 0.7 for a metal's p."}, "notes": ["Our DFT code projects the states on free atoms' orbitals, made orthogonal by Löwdin's method, and our own script averages over energy, so counts and shares are approximate.", "A shell's centre is the mean energy of the middle 80% of its filled states, over all its element's atoms, and its marks are the means around their 10% and 90% points. Its count includes its share of the bonds, so a formally empty shell has one too.", "Energies are from the Fermi level, and states are counted down to −12 eV, or −17 for Sc 3d, In 5s and In 5p. A shell may have gaps between its marks, so its centre is a mean and needn't be a level. Weight in a distant band can pull a mark far out, and the centre too.", "Densities of states are of both spins, and are converged to about 5%, except beside narrow peaks and in dips. Those at the Fermi level are averaged over about 0.1 eV, so beside a steep edge they take in its tail.", "The rest of the states lies in shells that aren't named, such as most elements' outer s, or in no orbital, as between the atoms. Most metals' empty p shells aren't projected on, so their neighbours' counts and shares take in part of that weight.", "The d shell of Sc is wide enough to take in part of the neighbours' states, so its weight in the filled states and at the Fermi level can be too high.", "These states are calculated without spin–orbit coupling, which would split In 5p and Pt 5d."], "structure": {"cell": {"a": 7.468, "c": 3.36}, "sites": [["Sc", "3j", 0.0897, 0.3409, 0], ["Pd", "1b", 0, 0, 0.5], ["Pt", "1d", "1/3", "2/3", 0.5], ["In", "3k", 0.4287, 0.3275, 0.5]], "relaxed_in": "r²SCAN", "starting_structure": "a calculated one from the Open Quantum Materials Database"}, "values": {"filled_shells": {"Sc 3d": {"electrons_per_atom": 1.8, "centre_eV": -2.23, "lower_mark_eV": -5.1, "upper_mark_eV": -0.3}, "Pd 4d": {"electrons_per_atom": 9.3, "centre_eV": -3.56, "lower_mark_eV": -4.3, "upper_mark_eV": -2.5}, "Pt 5d": {"electrons_per_atom": 8.9, "centre_eV": -3.84, "lower_mark_eV": -4.8, "upper_mark_eV": -2.5}, "In 5s": {"electrons_per_atom": 1.2, "centre_eV": -5.85, "lower_mark_eV": -8.3, "upper_mark_eV": -2.1}, "In 5p": {"electrons_per_atom": 2.4, "centre_eV": -2.74, "lower_mark_eV": -6.5, "upper_mark_eV": -0.5}}, "states_at_the_fermi_level_per_eV_per_atom": 0.54, "mean_states_per_eV_per_atom_in_ranges_from_the_fermi_level": {"−1.5 to 0 eV": 0.55, "−0.3 to 0 eV": 0.47, "0 to 0.3 eV": 0.55, "0 to 1.5 eV": 0.58}, "shares_at_the_fermi_level_percent": {"Sc 3d": 53, "In 5p": 28, "Pt 5d": 3, "In 5s": 3, "Pd 4d": 2, "the rest": 12}, "states_at_the_fermi_level_per_eV_per_atom_of_its_element": {"Sc 3d": 0.76, "Pd 4d": 0.095, "Pt 5d": 0.13, "In 5s": 0.038, "In 5p": 0.4}}, "ground_state": {"method": "r²SCAN", "program": "our DFT code", "energy_above_hull_meV_per_atom": 0, "magnetic_order": "none"}, "notes_on_the_results": {"notes": ["Within 1.5 eV of the Fermi level the density of states, per eV and atom and averaged over about 0.1 eV, is highest (0.91) at +1.25 eV. Within 1.5 eV of the Fermi level it is lowest (0.43) at +0.45 eV."]}, "run_times": {"this_property": ["Our DFT code, r²SCAN single point with density of states (8 atoms, 396 k-points, 2,000-point k-mesh for the density of states): 25 s on 16 vCPUs (AMD EPYC)."]}}